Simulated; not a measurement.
{"formula": "YPd2Al", "space_group": "P6_3/mmc", "property": "electric field gradients and quadrupole couplings", "method": {"name": "r²SCAN", "program": "dft", "known_error": "In our tests on 74 crystals, 83 quadrupole couplings of various elements lay typically 10% from the measured ones, and within 25% four times in five, though small ones can be far off."}, "notes": ["The gradients are for atoms at rest. Vzz is the tensor's principal value of largest size. A coupling is the size of eQVzz/h, for the isotope's tabulated quadrupole moment Q (Stone, IAEA, INDC(NDS)-0833, 2021)."], "caution": "Some of these results are doubtful; see the notes after them.", "structure": {"cell": {"a": 4.343, "c": 9.171}, "sites": [["Y", "2c", "1/3", "2/3", 0.25], ["Pd", "4f", "1/3", "2/3", 0.5777], ["Al", "2a", 0, 0, 0]], "relaxed_in": "r²SCAN", "starting_structure": "a calculated one from the Materials Project"}, "values": {"sites": {"Y": {"Vzz_1e21_V_per_m2": -5.75, "asymmetry": 0.0}, "Pd": {"Vzz_1e21_V_per_m2": null}, "Al": {"Vzz_1e21_V_per_m2": 3.28, "asymmetry": 0.0, "Vzz_axis": "along c", "isotope": "27Al", "quadrupole_coupling_size_MHz": 11.6, "highest_NQR_line_MHz": 3.49}}}, "ground_state": {"method": "r²SCAN", "program": "dft", "energy_above_hull_meV_per_atom": 0, "magnetic_order": "none"}, "notes_on_the_results": {"notes": ["In 10²¹ V/m², Vzz comes out as +0.08 (asymmetry 0.00) at Pd. That isn't given as a value, since it's what is left of large parts that cancel, on which our codes have disagreed.", "By Löwdin's projections, Al's p orbital along the axis of Vzz holds 0.68 electrons, and the two across it 0.82 each on average. These counts move charge from anions to cations, so they compare only between sites with like neighbours, and to about 0.03 electron. So small an imbalance says little about the gradient.", "At Y, a coarser mesh of k-points may change the gradient by up to a quarter, or by 0.04 × 10²¹ V/m² where it is small.", "The remaining notes are on the crystal's structure and ground state.", "Learned potentials relaxed some other structures of this formula and put them higher, and DFT didn't calculate them, so one may still be lower."]}, "run_times": {"this_property": ["r²SCAN single point with electric field gradients (8 atoms, 3,249 k-points): 5 s on 16 vCPUs (AMD EPYC).", "r²SCAN single point with electric field gradients (8 atoms, 1,575 k-points): 11 s on 4 vCPUs (AMD EPYC).", "r²SCAN single point (8 atoms, 864 k-points): 21 s on 4 vCPUs (Intel Xeon).", "Together these used 3.5 vCPU-minutes."]}}